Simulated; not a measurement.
{"formula": "La3RhSn3Ge2", "space_group": "P-62m", "property": "Bader charges", "method": {"name": "r²SCAN, with Bader's analysis of the density", "program": "our DFT code", "known_error": "In our tests on over 100 crystals, our DFT code's and VASP's mean charges of an element differed by 0.01 e in the median, and by about 0.3 e at most, in perchlorates, where our DFT code's match a calculation with all the electrons."}, "notes": ["A Bader charge is not an oxidation state: in a salt it's usually smaller, and in an alloy it also counts how the atoms share the space.", "Our own script averages the atoms' charges, and gives any maximum of the density on a bond between two like atoms of a non-metal or metalloid to those atoms.", "Electrons between the atoms, as in an electride, count as an atom's unless the density has a maximum there.", "The values leave out spin–orbit coupling."], "structure": {"cell": {"a": 7.695, "c": 4.416}, "sites": [["La", "3f", 0.4037, 0, 0], ["Rh", "1a", 0, 0, 0], ["Sn", "3g", 0.7656, 0, 0.5], ["Ge", "2d", "1/3", "2/3", 0.5]], "relaxed_in": "r²SCAN", "starting_structure": "a calculated one from the Alexandria database"}, "values": {"mean_charges_e": {"La": 1.41, "Rh": -1.0, "Sn": -0.28, "Ge": -1.19}, "mean_basin_volumes_Å3": {"La": 23.5, "Rh": 21.8, "Sn": 26.4, "Ge": 27.5}}, "ground_state": {"method": "r²SCAN", "program": "our DFT code", "energy_above_hull_meV_per_atom": 77, "magnetic_order": "none"}, "run_times": {"this_property": ["Our DFT code, r²SCAN single point with Bader charges (9 atoms, 539 k-points): 45 s on 4 vCPUs (AMD EPYC)."]}}